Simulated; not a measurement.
{"formula": "Hf4NbZn5", "space_group": "P4/mmm", "property": "orbital make-up of the electronic states", "method": {"name": "r²SCAN, with Löwdin's projections of the states", "program": "our DFT code", "known_error": "In our tests on 61 crystals, our DFT code and VASP agreed within 0.05 eV on a centre and 1 point on a share nine times in ten, but another choice of orbitals often changes a share by 10 to 60% of itself, and typically moves a centre by 0.1 eV, or by 0.3 for an early metal's d and 0.7 for a metal's p."}, "notes": ["Our DFT code projects the states on free atoms' orbitals, made orthogonal by Löwdin's method, and our own script averages over energy, so counts and shares are approximate.", "A shell's centre is the mean energy of the middle 80% of its filled states, over all its element's atoms, and its marks are the means around their 10% and 90% points. Its count includes its share of the bonds, so a formally empty shell has one too.", "In our tests against measurement (in arXiv:1505.05245 and arXiv:2007.11150), r²SCAN put the d states of Zn and Cd 1.6 to 3.2 eV too high.", "Energies are from the Fermi level, and states are counted down to −17 eV. A shell may have gaps between its marks, so its centre is a mean and needn't be a level. Weight in a distant band can pull a mark far out, and the centre too.", "Densities of states are of both spins, and are converged to about 5%, except beside narrow peaks and in dips. Those at the Fermi level are averaged over about 0.1 eV, so beside a steep edge they take in its tail.", "The rest of the states lies in shells that aren't named, such as most elements' outer s, or in no orbital, as between the atoms. Most metals' empty p shells aren't projected on, so their neighbours' counts and shares take in part of that weight.", "These states are calculated without spin–orbit coupling, which would split Hf 5d."], "caution": "The crystal's structure or ground state is in some doubt; see the notes after the results.", "values": {"filled_shells": {"Hf 5d": {"electrons_per_atom": 3.6, "centre_eV": -2.05, "lower_mark_eV": -5.6, "upper_mark_eV": -0.4}, "Nb 4d": {"electrons_per_atom": 4.8, "centre_eV": -1.99, "lower_mark_eV": -5.4, "upper_mark_eV": -0.4}, "Zn 3d": {"electrons_per_atom": 9.9, "centre_eV": -7.48, "lower_mark_eV": -7.7, "upper_mark_eV": -7.2}}, "states_at_the_fermi_level_per_eV_per_atom": 0.22, "mean_states_per_eV_per_atom_in_ranges_from_the_fermi_level": {"−1.5 to 0 eV": 0.71, "−0.3 to 0 eV": 0.46, "0 to 0.3 eV": 0.35, "0 to 1.5 eV": 0.62}, "shares_at_the_fermi_level_percent": {"Hf 5d": 63, "Nb 4d": 18, "Zn 3d": 2, "the rest": 18}, "states_at_the_fermi_level_per_eV_per_atom_of_its_element": {"Hf 5d": 0.35, "Nb 4d": 0.39, "Zn 3d": 0.007}}, "structure": {"cell": {"a": 3.326, "c": 15.661}, "sites": [["Hf", "2g", 0, 0, 0.1924], ["Hf", "2g", 0, 0, 0.3974], ["Nb", "1a", 0, 0, 0], ["Zn", "1d", 0.5, 0.5, 0.5], ["Zn", "2h", 0.5, 0.5, 0.0927], ["Zn", "2h", 0.5, 0.5, 0.2944]], "relaxed_in": "r²SCAN", "starting_structure": "a calculated one from the Alexandria database"}, "ground_state": {"method": "r²SCAN", "program": "our DFT code", "energy_above_hull_meV_per_atom": 60, "magnetic_order": "antiferromagnetic"}, "notes_on_the_results": {"notes": ["Within 1.5 eV of the Fermi level the density of states, per eV and atom and averaged over about 0.1 eV, is highest (1.04) at −0.75 eV. It stays above half of that from −1.58 to −0.18 eV, which reaches beyond those 1.5 eV. Within 1.5 eV of the Fermi level it is lowest (0.22) at +0.05 eV.", "The remaining notes are on the crystal's structure and ground state.", "Only some starts reach its moments, and DFT often gives such a metal moments that the real one lacks, so this one's may not be real."]}, "run_times": {"this_property": ["Our DFT code, r²SCAN single point with density of states (20 atoms, 8×8×8 k-mesh, 14×14×14 k-mesh for the density of states, spin-polarised): 7.0 min on 16 vCPUs (Intel Xeon)."]}}